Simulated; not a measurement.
{"formula": "Mg2CdO3", "space_group": "Cc", "property": "Raman spectrum", "method": {"name": "harmonic modes at Γ, from force constants, Born charges and Raman tensors by perturbation theory in r²SCAN, with Placzek's formula for a powder's areas at 532 nm and 300 K, off resonance", "program": "The DFT code, with our own scripts for the modes, their symmetries and their areas", "known_error": "In our tests on 40 insulators, half of 110 measured Raman lines were met within 1.4%, and nine in ten within 7%; the line of largest area was the one that is measured strongest in 8 of 10 crystals (whose spectra we took from memory), and no efficiency was set against a measured one."}, "notes": ["Strongest means of largest area. Widths aren't calculated, and a narrow line may stand taller.", "Only a few kinds of bond are examined in naming a mode's motion, so it may also stretch others.", "The remaining notes are on the crystal's structure and ground state.", "The gap of an oxide of Zn, Cd, In or tetravalent Sn in r²SCAN is often half the real one."], "caution": "Some of these results are doubtful; see the notes after them.", "structure": {"cell": {"a": 5.773, "b": 10.069, "c": 5.73, "beta": 108.78}, "sites": [["Mg", "4a", 0, 0.0827, 0], ["Mg", "4a", 0.0006, 0.2448, 0.4994], ["Cd", "4a", 0.0028, 0.4135, 0.0071], ["O", "4a", 0.3568, 0.0992, 0.1043], ["O", "4a", 0.362, 0.2666, 0.6335], ["O", "4a", 0.4041, 0.4187, 0.1359]], "relaxed_in": "r²SCAN", "starting_structure": "a calculated one from the Alexandria database"}, "values": {"lines_allowed_by_symmetry": 33, "strongest_line_cm-1": 441, "strongest_line_percent_of_area": 14, "strongest_line_efficiency_1e-9_per_cm_per_sr": 20, "total_efficiency_1e-9_per_cm_per_sr": 140, "lines": [{"frequency_cm-1": 80, "symmetry": "A″", "area_percent_of_strongest": 2, "kinetic_energy_and_motion": "Cd 83%"}, {"frequency_cm-1": 87, "symmetry": "A′", "area_percent_of_strongest": 9, "kinetic_energy_and_motion": "Cd 77%"}, {"frequency_cm-1": 102, "symmetry": "A″", "area_percent_of_strongest": 20, "kinetic_energy_and_motion": "Cd 83%"}, {"frequency_cm-1": 132, "symmetry": "A′", "area_percent_of_strongest": 39, "kinetic_energy_and_motion": "Cd 39%, Mg 36%, O 24%"}, {"frequency_cm-1": 172, "symmetry": "A′", "area_percent_of_strongest": 8, "kinetic_energy_and_motion": "Mg 42%, Cd 32%, O 26%"}, {"frequency_cm-1": 179, "symmetry": "A″", "area_percent_of_strongest": 7, "kinetic_energy_and_motion": "Mg 39%, Cd 36%, O 25%"}, {"frequency_cm-1": 203, "symmetry": "A″", "area_percent_of_strongest": 3, "kinetic_energy_and_motion": "Mg 56%, O 29%"}, {"frequency_cm-1": 228, "symmetry": "A′", "area_percent_of_strongest": 4, "kinetic_energy_and_motion": "Mg 54%, O 31%, Cd 15%"}, {"frequency_cm-1": 265, "symmetry": "A′", "area_percent_of_strongest": 5, "kinetic_energy_and_motion": "Mg 57%, O 32%"}, {"frequency_cm-1": 268, "symmetry": "A″", "area_percent_of_strongest": 4, "kinetic_energy_and_motion": "Mg 60%, O 33%"}, {"frequency_cm-1": 336, "symmetry": "A′", "area_percent_of_strongest": 64, "kinetic_energy_and_motion": "Mg 58%, O 35%"}, {"frequency_cm-1": 350, "symmetry": "A″", "area_percent_of_strongest": 5, "kinetic_energy_and_motion": "Mg 55%, O 34%"}, {"frequency_cm-1": 362, "symmetry": "A′", "area_percent_of_strongest": 10, "kinetic_energy_and_motion": "Mg 70%, O 25%"}, {"frequency_cm-1": 367, "symmetry": "A″", "area_percent_of_strongest": 3, "kinetic_energy_and_motion": "Mg 58%, O 36%"}, {"frequency_cm-1": 389, "symmetry": "A′", "area_percent_of_strongest": 47, "kinetic_energy_and_motion": "O 85%"}, {"frequency_cm-1": 404, "symmetry": "A″", "area_percent_of_strongest": 40, "kinetic_energy_and_motion": "O 56%, Mg 40%"}, {"frequency_cm-1": 435, "symmetry": "A″", "area_percent_of_strongest": 7, "kinetic_energy_and_motion": "O 67%, Mg 31%"}, {"frequency_cm-1": 438, "symmetry": "A″", "area_percent_of_strongest": 36, "kinetic_energy_and_motion": "Mg 62%, O 37%"}, {"frequency_cm-1": 441, "symmetry": "A′", "area_percent_of_strongest": 100, "kinetic_energy_and_motion": "O 76%, Mg 23%"}, {"frequency_cm-1": 455, "symmetry": "A′", "area_percent_of_strongest": 95, "kinetic_energy_and_motion": "O 74%, Mg 25%"}, {"frequency_cm-1": 460, "symmetry": "A″", "area_percent_of_strongest": 23, "kinetic_energy_and_motion": "O 70%, Mg 30%"}, {"frequency_cm-1": 492, "symmetry": "A″", "area_percent_of_strongest": 21, "kinetic_energy_and_motion": "O 71%, Mg 29%; stretches Mg–O"}, {"frequency_cm-1": 495, "symmetry": "A′", "area_percent_of_strongest": 26, "kinetic_energy_and_motion": "O 63%, Mg 37%; stretches Mg–O"}, {"frequency_cm-1": 497, "symmetry": "A″", "area_percent_of_strongest": 8, "kinetic_energy_and_motion": "O 79%, Mg 21%; stretches Mg–O"}, {"frequency_cm-1": 501, "symmetry": "A′", "area_percent_of_strongest": 64, "kinetic_energy_and_motion": "O 75%, Mg 25%; stretches Mg–O"}, {"frequency_cm-1": 514, "symmetry": "A′", "area_percent_of_strongest": 19, "kinetic_energy_and_motion": "O 72%, Mg 28%; stretches Mg–O"}, {"frequency_cm-1": 521, "symmetry": "A″", "area_percent_of_strongest": 8, "kinetic_energy_and_motion": "O 85%, Mg 15%; stretches Mg–O"}, {"frequency_cm-1": 522, "symmetry": "A′", "area_percent_of_strongest": 9, "kinetic_energy_and_motion": "O 72%, Mg 28%; stretches Mg–O"}, {"frequency_cm-1": 525, "symmetry": "A″", "area_percent_of_strongest": 8, "kinetic_energy_and_motion": "O 79%, Mg 21%; stretches Mg–O"}, {"frequency_cm-1": 529, "symmetry": "A′", "area_percent_of_strongest": 4, "kinetic_energy_and_motion": "O 76%, Mg 24%; stretches Mg–O"}, {"frequency_cm-1": 531, "symmetry": "A″", "area_percent_of_strongest": "<1", "kinetic_energy_and_motion": "O 83%, Mg 17%; stretches Mg–O"}, {"frequency_cm-1": 557, "symmetry": "A″", "area_percent_of_strongest": 1, "kinetic_energy_and_motion": "O 71%, Mg 29%; stretches Mg–O"}, {"frequency_cm-1": 558, "symmetry": "A′", "area_percent_of_strongest": 2, "kinetic_energy_and_motion": "O 72%, Mg 28%; stretches Mg–O"}], "optical_modes_by_where_symmetry_allows_them": {"Raman and infrared": "16A′ + 17A″"}, "mean_electronic_permittivity": 3.5}, "ground_state": {"method": "r²SCAN", "program": "dft", "energy_above_hull_meV_per_atom": 126, "magnetic_order": "none"}, "notes_on_the_results": {"notes": ["The line at 455 cm⁻¹ is 95% as strong as the strongest, so a small error could make them change places.", "In the vibration at 441 cm⁻¹, with the largest move of an atom taken as 0.1 Å, the first-order changes of length include −0.05 to +0.05 Å for Mg–O (1.96 to 1.99 Å long, and changing most at 1.98) and −0.02 to +0.10 Å for Cd–O (2.19 to 2.20 Å long).", "For the three strongest lines, the sites with at least 15% of the kinetic energy are: O2 (69%) in the A′ line at 441 cm⁻¹; O3 (69%) and Mg1 (20%) in the A′ line at 455 cm⁻¹; Mg1 (32%), Mg2 (25%) and O1 (18%) in the A′ line at 336 cm⁻¹. An element's sites are numbered in the structure's order.", "With a least direct gap of only 2.27 eV in r²SCAN, the Raman strengths are rough, and in our test a gap of 1.2 eV gave ZnO the wrong strongest line. They grow fast as a gap narrows, so any error in the gap shows in them, and a laser of 2.33 eV that is near the real gap, or above it, gives other strengths, by resonance.", "Polar modes are given at their transverse frequencies, with only the Raman area that is scattered within about 15 cm⁻¹ of those. Their longitudinal and oblique waves scatter at other frequencies, up to 655 cm⁻¹, and are left out of the lines, the total and the shares.", "A separate calculation of its harmonic spectrum, by frozen waves, found no imaginary mode at its own wavevectors.", "The remaining notes are on the crystal's structure and ground state.", "Another structure of this formula, one from OQMD in space group P-3m1, lies 72 meV per atom below the crystal."]}, "run_times": {"this_property": ["r²SCAN DFPT Γ-point phonons, permittivity and Born charges with their ground state (12 atoms, 96 k-points, further k-points of its own for the field's response): 75 s on 16 vCPUs (AMD EPYC).", "r²SCAN DFPT Raman tensors and χ⁽²⁾ with their ground state (12 atoms, 4×4×4 k-mesh, 6×6×6 k-mesh for the density and further k-points of its own for the field's response): 4.4 min on 16 vCPUs (AMD EPYC).", "Together these used 90 vCPU-minutes."]}}